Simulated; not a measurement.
{"formula": "Cs2PaPuS4", "space_group": "P2/m", "property": "magnetic ground state among collinear orders", "method": {"name": "r²SCAN+rVV10", "program": "dft", "known_error": "On compounds of Ce, Yb and the actinides in our tests, it told rightly whether a magnet has a net moment or is an antiferromagnet in 29 of 41, and gave moments to 30 of 43 that have no magnetic order."}, "notes": ["The moments are spins alone, and a site's is that within a sphere whose radius is about 0.4 of its atom's shortest bond.", "A label such as S2 counts that element's sites, in the structure's order.", "The values with spin–orbit coupling rest on a further run, with no atom moved and the spins started along c. All the others leave it out. A small change in an actinide's spin doesn't show that the coupling matters little.", "The polarisation is averaged over about 0.1 eV.", "Few compounds of Pa have been made, so a missing competing phase is likelier than usual.", "A partly filled 5f shell has several states in r²SCAN, and a calculation can end in one that is up to 0.1 eV per atom above the lowest, with another gap and another ranking of the magnetic orders.", "The moments on protactinium and plutonium are the spins alone, without the orbital moment, which opposes the spin and is usually as large or larger. The real moments on protactinium and plutonium, and their order, may be quite different, or they may vanish. With five 5f electrons plutonium's real moment is about 1 μB at most, and with six it is zero, so a larger spin here doesn't mean a larger real moment.", "r²SCAN+rVV10 can give a metal moments that are too large, or that the real one lacks, and can choose the wrong order."], "caution": "Some of these results are doubtful; see the notes after them.", "structure": {"cell": {"a": 7.169, "b": 4.078, "c": 8.398, "beta": 106.05}, "sites": [["Cs", "1a", 0, 0, 0], ["Cs", "1e", 0.5, 0.5, 0], ["Pa", "1f", 0, 0.5, 0.5], ["Pu", "1g", 0.5, 0, 0.5], ["S", "2m", 0.2219, 0, 0.6866], ["S", "2n", 0.26, 0.5, 0.3143]], "relaxed_in": "r²SCAN+rVV10", "starting_structure": "a calculated one from the Alexandria database"}, "values": {"magnetic_order": "ferromagnetic", "kind_of_order_is_decided_in_this_method": false, "net_moment_μB_per_formula_unit": 7.0, "magnetisation_T": 0.35, "site_moments_μB": {"Pa": 1.02, "Pu": 5.0, "S2": -0.05}, "spin_polarisation_at_fermi_level_percent": 96, "with_spin_orbit": {"sizes_of_spin_moments_μB": {"Pa": 0.97, "Pu": 4.75}, "net_spin_moment_μB_per_formula_unit": 6.74}, "without_it_on_the_same_k_points": {"sizes_of_spin_moments_μB": {"Pa": 1.06, "Pu": 5.0}, "net_spin_moment_μB_per_formula_unit": 6.94}, "list_of_orders": [{"order": "spins opposed in none of the Pa–Pa pairs at 4.11 Å, none of the Pa–Pu pairs at 4.12 Å, none of the Pa–Pa pairs at 7.13 Å and all at 8.42 Å", "energy_meV_per_magnetic_atom": -18.7}, {"order": "parallel spins", "energy_meV_per_magnetic_atom": 0}, {"order": "spins opposed in none of the Pa–Pa pairs at 4.11 Å, half of the Pa–Pu pairs at 4.12 Å, all of the Pa–Pa pairs at 7.13 Å and all at 8.42 Å", "energy_meV_per_magnetic_atom": 1.2}, {"order": "spins opposed in all of the Pa–Pa pairs at 4.11 Å, half of the Pa–Pu pairs at 4.12 Å, all of the Pa–Pa pairs at 7.13 Å and all at 8.42 Å", "energy_meV_per_magnetic_atom": 36}, {"order": "Pa opposed to Pu (spins opposed in none of the Pa–Pa pairs at 4.11 Å, all of the Pa–Pu pairs at 4.12 Å, none of the Pa–Pa pairs at 7.13 Å and none at 8.42 Å)", "energy_meV_per_magnetic_atom": 67}]}, "ground_state": {"method": "r²SCAN+rVV10", "program": "dft", "energy_above_hull_meV_per_atom": 9}, "notes_on_the_results": {"notes": ["By their coarse meshes of k-points, the list's energies can be several meV off.", "The magnetic order is undecided, since the lowest states are too close to rank with confidence. One of them has opposed spins and no net moment, and the values are for another.", "This is the lowest state found from 11 collinear starts. The list's distances and energies, per Pa or Pu atom, are from rougher runs with fewer k-points, on the structure relaxed from parallel spins. With the two compared states relaxed and with the full k-points, the best other state (spins opposed in none of the Pa–Pa pairs at 4.11 Å, half of Pa–Pu at 4.12 Å, none of Pa–Pa at 7.13 Å and none at 8.42 Å) lies 17.7 meV per Pa or Pu atom higher. The list leaves out further states, from +2.2 up.", "The rougher runs and the final ones disagree by far more than their k-points explain, so they probably reached different fillings of the orbitals. So the differences from parallel spins in the list aren't couplings of the spins, and the order is in doubt.", "The minority spin has a gap of 2.90 eV, with the Fermi level within 0.05 eV of its upper edge. r²SCAN puts the filled 5f levels of protactinium and plutonium too high and the empty ones too low, which can close a gap, and then makes its magnetic order and spin polarisation unreliable."]}}